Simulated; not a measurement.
{"formula": "LaPdBi", "space_group": "F-43m", "property": "the elastic constants, and the bulk, shear and Young's moduli, in a hybrid", "method": {"name": "small strains in a hybrid, starting from the crystal as relaxed in HSEsol", "program": "dft", "run_in": "HSEsol", "as_run": ["The DFT code strained the relaxed crystal in HSEsol. Its stresses are corrected for a coarse k-mesh by runs of r²SCAN."], "in_general": "The crystal is strained slightly along each independent direction, in the hybrid that relaxed it and its own magnetic order. Each cell's atoms are relaxed on a coarse k-mesh, and r²SCAN's change of stress on a fine one corrects for that, except in a magnetic or correlated insulator, or where a strain nearly closes r²SCAN's gap. The moduli are Hill's means at 0 K. The DFT code relaxes the crystal and each strained cell's atoms, and gives the stresses. Our own scripts combine them and fit the constants.", "caveats": ["Those differ slightly, which adds to the error of any difference between the runs, and can by itself fail a check."]}, "notes": ["The DFT code strained the relaxed crystal in HSEsol. Its stresses are corrected for a coarse k-mesh by runs of r²SCAN."], "structure": {"cell": {"a": 6.836}, "sites": [["La", "4a", 0, 0, 0], ["Pd", "4c", 0.25, 0.25, 0.25], ["Bi", "4b", 0.5, 0.5, 0.5]], "relaxed_in": "HSEsol", "starting_structure": "a calculated one from the Materials Project"}, "values": {"bulk_modulus_in_GPa": 84, "shear_modulus_in_GPa": 40, "Young's_modulus_in_GPa": 104}, "notes_on_the_results": {"notes": ["Elastic constants in GPa (atoms relaxed under strains of about 1%): C₁₁ = 149, C₁₂ = 50.9, C₄₄ = 35.0.", "A polycrystal, by Hill's mean: bulk modulus 83.6 GPa, shear modulus 40.1 GPa, Young's modulus 104 GPa, Poisson's ratio 0.29.", "Held at the hybrid's lattice and not its own, and with its atoms relaxed, r²SCAN gives a bulk modulus of 90.8 GPa and a shear modulus of 38.6 GPa."]}, "run_times": {"this_calculation": ["r²SCAN relaxation in a fixed cell for the elastic constants (3 atoms, 15×15×15 k-mesh, 1 step): 31 s on 4 vCPUs (Intel Xeon).", "r²SCAN relaxation in a fixed cell for the elastic constants, 2 runs (3 atoms, 15×15×15 k-mesh): 33 s (4 steps) and 44 s (5 steps) on 16 vCPUs (AMD EPYC).", "HSEsol relaxation in a fixed cell for the elastic constants, 2 runs (3 atoms, 5×5×5 k-mesh, 3 steps): 33 to 55 s each on 16 vCPUs (AMD EPYC).", "r²SCAN single point for the elastic constants, 2 runs (3 atoms, 5×5×5 k-mesh): 3 to 4 s each on 4 vCPUs (AMD EPYC).", "r²SCAN single point for the elastic constants, 2 runs (3 atoms, 15×15×15 k-mesh): 23 to 24 s each on 4 vCPUs (AMD EPYC).", "Together these used 50 vCPU-minutes."]}}